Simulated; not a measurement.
{"formula": "Cu2P2O7", "space_group": "C2/m", "property": "band gap and magnetic moments under pressure", "method": {"name": "r²SCAN, from cells of slightly less and more volume with the shape and atoms relaxed, at 0 K", "program": "dft", "known_error": "In our tests of r²SCAN on nine mostly stiff crystals without moments, the gap's dE/d ln V was on average 1.0 eV from the measured one and its dE/dP 7 meV per GPa, though a soft crystal's error per GPa can be many times that, and those tests say nothing of a magnet's slopes."}, "notes": ["The remaining notes are on the crystal's structure and ground state.", "r²SCAN can choose the wrong magnetic order, or give one to a crystal that really has none."], "caution": "The crystal's structure or ground state is in some doubt; see the notes after the results.", "values": {"gap_slope_with_pressure_meV_per_GPa": -38.4, "gap_slope_with_log_volume_eV": 3.19, "least_direct_gap_slope_with_log_volume_eV": 3.68, "log_moment_slope_with_log_volume": 0.02, "hydrostatic_bulk_modulus_GPa": 82.9}, "structure": {"cell": {"a": 6.947, "b": 8.122, "c": 4.576, "beta": 110.08}, "sites": [["Cu", "4g", 0, 0.3118, 0], ["P", "4i", 0.199, 0, 0.4085], ["O", "2c", 0, 0, 0.5], ["O", "4i", 0.3786, 0, 0.7223], ["O", "8j", 0.2018, 0.1551, 0.2275]], "relaxed_in": "r²SCAN", "starting_structure": "a calculated one from the Materials Project"}, "ground_state": {"method": "r²SCAN", "program": "dft", "energy_above_hull_meV_per_atom": 0, "band_gap_eV": 1.59, "magnetic_order": "antiferromagnetic"}, "notes_on_the_results": {"notes": ["With 2% less and more volume (steps of 0.02 in ln V), and the shape and atoms relaxed, in the same magnetic order, the pressure changes by +1.83 and −1.49 GPa, which is a bulk modulus of 82.9 GPa. Each 1% of volume changes a by 0.60%, b by 0.16% and c by 0.44%, and the angles too.", "The r²SCAN gap changes by −68 meV when squeezed and by +59 meV when stretched, so dE/d ln V is 3.19 eV and dE/dP is −38.4 meV per GPa.", "The least direct gap changes by −77 meV when squeezed and by +70 meV when stretched, so its dE/d ln V is 3.68 eV and its dE/dP is −44.4 meV per GPa.", "The integral of the spin density's size, which is 0.18 μB per atom, changes by −0.04% when squeezed and by +0.04% when stretched, so d ln m/d ln V is 0.02.", "The remaining notes are on the crystal's structure and ground state.", "Without a U, the gap in r²SCAN of a compound with moments on an open d shell can be several times too narrow."]}, "run_times": {"this_property": ["r²SCAN relaxation in a fixed cell, 9 runs (22 atoms, 162 k-points, spin-polarised): from 16 s (1 step) to 35 s (5 steps) on 16 vCPUs (AMD EPYC), summing to 3.9 min.", "r²SCAN single point with band energies, 3 runs (22 atoms, 162 k-points, spin-polarised): from 18 s (bands at 55 k-points) to 23 s (bands at 67 k-points) on 16 vCPUs (AMD EPYC), summing to 60 s.", "Together these used 79 vCPU-minutes."]}}